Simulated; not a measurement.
{"formula": "EuMgPd", "space_group": "Pnma", "property": "optical response and colour of a metal", "method": {"name": "r²SCAN", "program": "dft", "known_error": "In our tests on 21 metals, its reflectance near 633 nm missed the measured one by 4 percentage points in the median, but by 19 to 28 in copper, TiN and AuAl₂, and in an earlier test by 38 in VN."}, "notes": ["The spectrum is that of independent particles, without local fields or spin–orbit coupling. The free electrons' damping isn't calculated, but taken as 0.1 eV. The transitions between bands are smeared by 0.1 eV, and their lifetimes, which would smooth peaks and dips, are left out.", "A reflectance is a flat surface's at normal incidence, and the colour is that of its mirror reflection in daylight. They and ε are means over polarisations. The film is free-standing and has that mean ε, and the sunlight is AM1.5G. The sphere is far smaller than the wavelength, and a value for a range is a mean over photon energy.", "These are the figures of the magnetic order that is given, and can change much with that order. The plasma energy and colour can be far off if the moments are false. r²SCAN misplaces the f levels of Eu, so the transitions from or to them are unreliable.", "The lowest plasmon is taken as the first energy at which ε₁ rises through zero with an ε₂ under 2, or under 5 if that zero is sharp. The strongest peak of energy loss can lie far higher. Over 8 eV ε₁ often grazes zero, so the plasmon can be many eV wide, and another zero could have counted. Its energy hasn't been tested against measurement.", "The remaining notes are on the crystal's structure and ground state.", "r²SCAN puts Eu's filled 4f levels too high, which narrows the gap of a compound of divalent Eu or closes it, and its volume can be 5% too small.", "r²SCAN can choose the wrong magnetic order in a metal."], "caution": "The crystal's structure or ground state is in some doubt; see the notes after the results.", "structure": {"cell": {"a": 7.458, "b": 4.361, "c": 8.638}, "sites": [["Eu", "4c", 0.0336, 0.25, 0.1764], ["Mg", "4c", 0.1352, 0.25, 0.5597], ["Pd", "4c", 0.2703, 0.25, 0.8756]], "relaxed_in": "r²SCAN", "starting_structure": "a measured one from the Crystallography Open Database"}, "values": {"unscreened_plasma_energy_of_free_electrons_eV": 3.52, "least_unscreened_plasma_energy_over_polarisations_eV": 3.0, "polarisation_of_plasmon_and_onset": "along b", "lowest_plasmon_eV": 9.91, "interband_onset_eV": null, "reflectance_percent": {"450 nm": 50, "550 nm": 59, "633 nm": 61, "650 nm": 61}, "permittivity_at_633_nm": {"ε1": -7.3, "ε2": 14}, "interband_ε2": {"0.5 eV": 63, "0.75 eV": 54, "1 eV": 35, "1.25 eV": 27, "1.5 eV": 22, "2 eV": 14, "3 eV": 8.2, "5 eV": 3.6}, "plasmonic_quality_−ε1/ε2_at_633_nm": 0.51, "colour_CIELAB": {"L*": 81, "a*": 0, "b*": 8, "C*": 8}, "sunlight_absorbed_by_an_opaque_piece_percent": 38, "daylight_through_a_10_nm_film_percent": 35, "width_of_hyperbolic_range_eV": 0.0, "absorption_of_a_small_sphere_in_water_um2_per_um3": {"400 to 700 nm": 26, "700 to 1350 nm": 5.5}, "mean_interband_ε2_from_800_to_2500_nm": 39}, "ground_state": {"method": "r²SCAN", "program": "dft", "energy_above_hull_meV_per_atom": 0, "magnetic_order": "ferromagnetic", "kind_of_order_is_decided_in_this_method": false}, "notes_on_the_results": {"notes": ["The free electrons' plasma energy is 3.52 eV (3.6 along a, 3.9 along b and 3.0 along c). The plasmon is given for light polarised along b, where the crystal conducts best. That polarisation's ε₁ first rises through zero at 6.75 eV, but with an ε₂ of 2.3 that is too damped to count as a plasmon. With such a loss a zero counts only if its width is under a fifth of its energy, and this one's width is more than that energy. The lowest zero that is sharp, or has little loss, is the plasmon at 9.91 eV. By axis, the lowest plasmons are: 7.91 eV along a, none under 8 eV (a zero at 6.75 eV is too damped) along b and none under 8 eV along c.", "For light polarised along b, the ε₂ of the transitions between bands is already over 1 at 0.3 eV, the lowest energy that is looked at, so no onset is given. A clear window, in which it stays under 1 just above the plasmon, is looked for only where the plasmon lies under 5 eV.", "The absorption of a small sphere of it in water has no strong, clear peak between 0.5 and 5 eV, but rises to 132 μm² per μm³ by 5 eV. The sphere's plasmon needs ε₁ near −3.5 and a small ε₂.", "From 7.25 eV to 7.53 eV, ε₁ is negative for one polarisation and positive for another, and that is the widest of several such stretches. But to count as hyperbolic it has to be larger in size than ε₂ in both, and no such range is 0.05 eV wide. Within that stretch it comes nearest at 7.36 eV, where ε is −0.26 + 2.0i along a, 0.14 + 2.2i along b and −0.34 + 2.1i along c.", "The remaining notes are on the crystal's structure and ground state.", "Learned potentials relaxed some other structures of this formula and put them higher, and DFT didn't calculate them, so one may still be lower.", "The magnetic order is undecided, since the lowest states are too close to rank with confidence."]}, "run_times": {"this_property": ["r²SCAN single point with independent-particle optics (12 atoms, 360 k-points, 147 empty bands, spin-polarised): 2.4 h on 16 vCPUs (AMD EPYC)."]}}